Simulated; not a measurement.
{"formula": "ZrPd4In3", "space_group": "P4/mmm", "property": "electric field gradients and quadrupole couplings", "method": {"name": "r²SCAN", "program": "our DFT code", "known_error": "In our tests on 74 crystals, 83 quadrupole couplings of various elements lay typically 10% from the measured ones, and within 25% four times in five, though small ones can be far off."}, "notes": ["The gradients are for atoms at rest. Vzz is the tensor's principal value of largest size. A coupling is the size of eQVzz/h, for the isotope's tabulated quadrupole moment Q (Stone, IAEA, INDC(NDS)-0833, 2021). A site's number counts its element's sites in the structure's order.", "Spin–orbit coupling is left out, which can move the gradients at and beside In. In our tests it moved some heavy elements' by next to nothing, and Bi's in Bi₂Se₃ by over half.", "The gradient at Pd is what is left of large parts that cancel. In our repeats of gradients over 0.3 × 10²¹ V/m² that passed our other checks, our DFT code's and VASP's sizes differed by over a quarter at 3 of 36 sites of Pd and 12 of 55 of Pt."], "caution": "Some of these results are doubtful; see the notes after them.", "values": {"sites": {"Zr": {"Vzz_1e21_V_per_m2": -1.18, "asymmetry": 0.0, "isotope": "91Zr", "quadrupole_coupling_size_MHz": 5.0, "highest_NQR_line_MHz": 1.5}, "Pd": {"Vzz_1e21_V_per_m2": -1.66, "asymmetry": 0.97, "isotope": "105Pd", "quadrupole_coupling_size_MHz": 26.5, "highest_NQR_line_MHz": 7.05}, "In1": {"Vzz_1e21_V_per_m2": -13.2, "asymmetry": 0.0, "Vzz_axis": "along c", "isotope": "115In", "quadrupole_coupling_size_MHz": 246, "highest_NQR_line_MHz": 41.1}, "In2": {"Vzz_1e21_V_per_m2": 9.11, "asymmetry": 0.0, "Vzz_axis": "along c", "isotope": "115In", "quadrupole_coupling_size_MHz": 170, "highest_NQR_line_MHz": 28.3}, "In3": {"Vzz_1e21_V_per_m2": 1.2, "asymmetry": 0.0, "Vzz_axis": "along c", "isotope": "115In", "quadrupole_coupling_size_MHz": 22.4, "highest_NQR_line_MHz": 3.73}}}, "structure": {"cell": {"a": 4.649, "c": 6.554}, "sites": [["Zr", "1a", 0, 0, 0], ["Pd", "4i", 0, 0.5, 0.2472], ["In", "1b", 0, 0, 0.5], ["In", "1c", 0.5, 0.5, 0], ["In", "1d", 0.5, 0.5, 0.5]], "relaxed_in": "r²SCAN", "starting_structure": "a calculated one from the Alexandria database"}, "ground_state": {"method": "r²SCAN", "program": "our DFT code", "energy_above_hull_meV_per_atom": 35, "magnetic_order": "none"}, "notes_on_the_results": {"notes": ["By Löwdin's projections, In1's p orbital along the axis of Vzz holds 0.99 electrons, and the two across it 0.71 each on average; In2's p orbital along the axis of Vzz holds 0.68 electrons, and the two across it 0.86 each on average; In3's p orbital along the axis of Vzz holds 0.69 electrons, and the two across it 0.72 each on average. These counts move charge from anions to cations, so they compare only between sites with like neighbours, and to about 0.03 electron. In our tests such counts followed large changes of a gradient, but not always those of about 10%.", "At Zr and Pd, a coarser mesh of k-points may change the gradient by up to a quarter, or by 0.04 × 10²¹ V/m² where it is small.", "Where the asymmetry is near 1, Vzz's sign and axis say little."]}, "run_times": {"this_property": ["Our DFT code, r²SCAN single point with electric field gradients (8 atoms, 2,704 k-points): 13 s on 16 vCPUs (AMD EPYC).", "Our DFT code, r²SCAN single point with electric field gradients (8 atoms, 1,372 k-points): 26 s on 4 vCPUs (AMD EPYC).", "Our DFT code, r²SCAN single point (8 atoms, 640 k-points): 22 s on 4 vCPUs (AMD EPYC).", "Together these used 6.7 vCPU-minutes."]}}